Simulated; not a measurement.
{"formula": "Ni2TeSe", "space_group": "Amm2", "property": "orbital make-up of the electronic states", "method": {"name": "r²SCAN, with Löwdin's projections of the states", "program": "our DFT code", "known_error": "In our tests on 61 crystals, our DFT code and VASP agreed within 0.05 eV on a centre and 1 point on a share nine times in ten, but another choice of orbitals often changes a share by 10 to 60% of itself, and typically moves a centre by 0.1 eV, or by 0.3 for an early metal's d and 0.7 for a metal's p."}, "notes": ["Our DFT code projects the states on free atoms' orbitals, made orthogonal by Löwdin's method, and our own script averages over energy, so counts and shares are approximate.", "A shell's centre is the mean energy of the middle 80% of its filled states, over all its element's atoms, and its marks are the means around their 10% and 90% points. Its count includes its share of the bonds, so a formally empty shell has one too.", "Energies are from the Fermi level, and states are counted down to −12 eV, or −17 for Te 5s, Te 5p and Se 4p. A shell may have gaps between its marks, so its centre is a mean and needn't be a level. Weight in a distant band can pull a mark far out, and the centre too.", "Densities of states are of both spins, and are converged to about 5%, except beside narrow peaks and in dips. Those at the Fermi level are averaged over about 0.1 eV, so beside a steep edge they take in its tail.", "The rest of the states lies in shells that aren't named, such as most elements' outer s, or in no orbital, as between the atoms. Most metals' empty p shells aren't projected on, so their neighbours' counts and shares take in part of that weight.", "These states are calculated without spin–orbit coupling, which would split Se 4p and Te 5p."], "structure": {"cell": {"a": 4.45, "b": 4.819, "c": 6.698}, "sites": [["Ni", "2a", 0, 0, 0], ["Ni", "2b", 0.5, 0, 0.2053], ["Te", "2a", 0, 0, 0.3773], ["Se", "2b", 0.5, 0, 0.8497]], "relaxed_in": "r²SCAN", "starting_structure": "a calculated one from the Alexandria database"}, "values": {"filled_shells": {"Ni 3d": {"electrons_per_atom": 8.9, "centre_eV": -1.83, "lower_mark_eV": -3.8, "upper_mark_eV": -0.7}, "Te 5s": {"electrons_per_atom": 1.8, "centre_eV": -12.09, "lower_mark_eV": -12.9, "upper_mark_eV": -7.2}, "Te 5p": {"electrons_per_atom": 4.2, "centre_eV": -4.08, "lower_mark_eV": -6.4, "upper_mark_eV": -0.9}, "Se 4p": {"electrons_per_atom": 4.5, "centre_eV": -4.25, "lower_mark_eV": -6.3, "upper_mark_eV": -1.1}}, "states_at_the_fermi_level_per_eV_per_atom": 0.52, "mean_states_per_eV_per_atom_in_ranges_from_the_fermi_level": {"−1.5 to 0 eV": 1.5, "−0.3 to 0 eV": 0.72, "0 to 0.3 eV": 0.45, "0 to 1.5 eV": 0.51}, "shares_at_the_fermi_level_percent": {"Ni 3d": 58, "Te 5p": 20, "Se 4p": 15, "Te 5s": 1, "the rest": 6}, "states_at_the_fermi_level_per_eV_per_atom_of_its_element": {"Ni 3d": 0.6, "Te 5s": 0.021, "Te 5p": 0.4, "Se 4p": 0.32}}, "ground_state": {"method": "r²SCAN", "program": "our DFT code", "energy_above_hull_meV_per_atom": 118, "magnetic_order": "none"}, "notes_on_the_results": {"notes": ["Within 1.5 eV of the Fermi level the density of states, per eV and atom and averaged over about 0.1 eV, is highest (3.59) at −1.40 eV. It stays above half of that from −1.63 to −1.18 eV, which reaches beyond those 1.5 eV. Within 1.5 eV of the Fermi level it is lowest (0.35) at the upper end of that range."]}, "run_times": {"this_property": ["Our DFT code, r²SCAN single point with density of states (4 atoms, 648 k-points, 4,335-point k-mesh for the density of states): 88 s on 4 vCPUs (Intel Xeon)."]}}